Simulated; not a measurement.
{"formula": "W2Fe3Al2", "space_group": "R3m", "property": "magnetic ground state among collinear orders", "method": {"name": "r²SCAN", "program": "dft", "known_error": "On insulators without a U in our tests, it told rightly whether a magnet has a net moment or is an antiferromagnet in 124 of 135, missed measured ordered moments by 0.4 μB on average, and gave an order to 9 of 22 that really have none. Its competing phases and elements may have used any of our builds. Put on one zero, their energies agreed within 0.13 meV per atom in nine of ten, but about one magnetic run in fifty ended in another state."}, "notes": ["The values leave out spin–orbit coupling.", "r²SCAN puts the magnetic metals Cr, Fe and Co too low in energy beside many of their compounds, so one that has been made can seem unstable, most of all where that element is among its competing phases.", "The ground state's two gaps alone don't show whether spin–orbit coupling has inverted the bands.", "In an intermetallic compound, boride, carbide or silicide of a transition metal, the gap in r²SCAN can be too wide as well as too narrow.", "With spin–orbit coupling a gap in r²SCAN is usually too narrow, unless the bands are inverted, so it needn't be nearer the real one than the gap without."], "values": {"magnetic_order": "none", "kind_of_order_is_decided_in_this_method": true, "net_moment_μB_per_formula_unit": 0.0}, "structure": {"cell": {"a": 4.05, "c": 19.638}, "sites": [["W", "3a", 0, 0, 0], ["W", "3a", 0, 0, 0.4923], ["Fe", "3a", 0, 0, 0.1231], ["Fe", "3a", 0, 0, 0.619], ["Fe", "3a", 0, 0, 0.8711], ["Al", "3a", 0, 0, 0.2518], ["Al", "3a", 0, 0, 0.7425]], "relaxed_in": "r²SCAN", "starting_structure": "a calculated one from the Open Quantum Materials Database"}, "ground_state": {"method": "r²SCAN", "program": "dft", "energy_above_hull_meV_per_atom": 201}, "notes_on_the_results": {"notes": ["No moments survive from a start with parallel spins."]}}